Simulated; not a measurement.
{"formula": "Ru4RhPt4", "space_group": "I4/mmm", "property": "optical response and colour of a metal", "method": {"name": "r²SCAN", "program": "dft", "known_error": "In our tests on 21 metals, its reflectance near 633 nm missed the measured one by 4 percentage points in the median, but by 19 to 28 in copper, TiN and AuAl₂, and in an earlier test by 38 in VN."}, "notes": ["The spectrum is that of independent particles, without local fields or spin–orbit coupling. The free electrons' damping isn't calculated, but taken as 0.1 eV. The transitions between bands are smeared by 0.1 eV, and their lifetimes, which would smooth peaks and dips, are left out.", "A reflectance is a flat surface's at normal incidence, and the colour is that of its mirror reflection in daylight. They and ε are means over polarisations. The film is free-standing and has that mean ε, and the sunlight is AM1.5G. The sphere is far smaller than the wavelength, and a value for a range is a mean over photon energy.", "The lowest plasmon is taken as the first energy at which ε₁ rises through zero with an ε₂ under 2, or under 5 if that zero is sharp."], "structure": {"cell": {"a": 8.196, "c": 3.834}, "sites": [["Ru", "8i", 0.3452, 0, 0], ["Rh", "2a", 0, 0, 0], ["Pt", "8h", 0.3321, 0.3321, 0]], "relaxed_in": "r²SCAN", "starting_structure": "a calculated one from the Alexandria database"}, "values": {"unscreened_plasma_energy_of_free_electrons_eV": 5.19, "least_unscreened_plasma_energy_over_polarisations_eV": 5.02, "polarisation_of_plasmon_and_onset": "none, as they are those of the mean ε", "lowest_plasmon_eV": null, "interband_onset_eV": null, "reflectance_percent": {"450 nm": 75, "550 nm": 78, "633 nm": 80, "650 nm": 80}, "permittivity_at_633_nm": {"ε1": -36, "ε2": 40}, "interband_ε2": {"0.5 eV": 217, "0.75 eV": 178, "1 eV": 120, "1.25 eV": 80, "1.5 eV": 61, "2 eV": 37, "3 eV": 19, "5 eV": 4.9}, "plasmonic_quality_−ε1/ε2_at_633_nm": 0.9, "colour_CIELAB": {"L*": 91, "a*": 1, "b*": 2, "C*": 3}, "sunlight_absorbed_by_an_opaque_piece_percent": 20, "daylight_through_a_10_nm_film_percent": 9, "width_of_hyperbolic_range_eV": 0.0, "absorption_of_a_small_sphere_in_water_um2_per_um3": {"400 to 700 nm": 6.6, "700 to 1350 nm": 1.5}, "mean_interband_ε2_from_800_to_2500_nm": 126}, "ground_state": {"method": "r²SCAN", "program": "dft", "energy_above_hull_meV_per_atom": 11, "magnetic_order": "none"}, "notes_on_the_results": {"notes": ["The free electrons' plasma energy is 5.19 eV (5.0 across c and 5.5 along c). The mean ε₁ first rises through zero at 9.14 eV, but with an ε₂ of 2.7 that is too damped to count as a plasmon. With such a loss a zero counts only if its width is under a fifth of its energy, and this one's width is 5.22 eV. The mean ε has no plasmon up to 24 eV.", "The mean ε₂ of the transitions between bands is already over 1 at 0.3 eV, the lowest energy that is looked at, so no onset is given.", "The absorption of a small sphere of it in water has no strong, clear peak between 0.5 and 5 eV, but rises to 68 μm² per μm³ by 5 eV. The sphere's plasmon needs ε₁ near −3.5 and a small ε₂."]}, "run_times": {"this_property": ["r²SCAN single point with independent-particle optics (9 atoms, 648 k-points, 166 bands, k·p interpolation between the k-points): 3.2 min on 4 vCPUs (AMD EPYC)."]}}